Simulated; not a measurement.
{"formula": "La3GeSe2", "space_group": "Immm", "property": "orbital make-up of the electronic states", "method": {"name": "r²SCAN+rVV10, with Löwdin's projections of the states", "program": "our DFT code", "known_error": "In our tests on 61 crystals, our DFT code and VASP agreed within 0.05 eV on a centre and 1 point on a share nine times in ten, but another choice of orbitals often changes a share by 10 to 60% of itself, and typically moves a centre by 0.1 eV, or by 0.3 for an early metal's d and 0.7 for a metal's p."}, "notes": ["Our DFT code projects the states on free atoms' orbitals, made orthogonal by Löwdin's method, and our own script averages over energy, so counts and shares are approximate.", "A shell's centre is the mean energy of the middle 80% of its filled states, over all its element's atoms, and its marks are the means around their 10% and 90% points. Its count includes its share of the bonds, so a formally empty shell has one too.", "Energies are from the Fermi level, and states are counted down to −12 eV, or −17 for La 5d, Ge 4s, Ge 4p and Se 4p. A shell may have gaps between its marks, so its centre is a mean and needn't be a level. Weight in a distant band can pull a mark far out, and the centre too.", "Densities of states are of both spins, and are converged to about 5%, except beside narrow peaks and in dips. Those at the Fermi level are averaged over about 0.1 eV, so beside a steep edge they take in its tail.", "The rest of the states lies in shells that aren't named, such as most elements' outer s, or in no orbital, as between the atoms. Most metals' empty p shells aren't projected on, so their neighbours' counts and shares take in part of that weight.", "The d shell of La is wide enough to take in part of the neighbours' states, so its weight in the filled states and at the Fermi level can be too high.", "The f shell of La is empty in the free atom, so its count is mixed in from other states, and its weight in the filled states and at the Fermi level depends much on the projection.", "These states are calculated without spin–orbit coupling, which would split Se 4p."], "structure": {"cell": {"a": 4.364, "b": 6.133, "c": 13.05}, "sites": [["La", "2a", 0, 0, 0], ["La", "4i", 0, 0, 0.3385], ["Ge", "2d", 0.5, 0, 0.5], ["Se", "4j", 0.5, 0, 0.1674]], "relaxed_in": "r²SCAN+rVV10", "starting_structure": "a calculated one from the Open Quantum Materials Database"}, "values": {"filled_shells": {"La 5d": {"electrons_per_atom": 2.0, "centre_eV": null, "lower_mark_eV": null, "upper_mark_eV": -0.6}, "La 4f": {"electrons_per_atom": 0.2, "centre_eV": -2.13, "lower_mark_eV": -4.5, "upper_mark_eV": -0.3}, "Ge 4s": {"electrons_per_atom": 1.3, "centre_eV": -7.71, "lower_mark_eV": -8.0, "upper_mark_eV": -7.0}, "Ge 4p": {"electrons_per_atom": 3.0, "centre_eV": -1.46, "lower_mark_eV": -2.2, "upper_mark_eV": -0.9}, "Se 4p": {"electrons_per_atom": 4.5, "centre_eV": -4.11, "lower_mark_eV": -4.8, "upper_mark_eV": -3.5}}, "states_at_the_fermi_level_per_eV_per_atom": 0.33, "mean_states_per_eV_per_atom_in_ranges_from_the_fermi_level": {"−1.5 to 0 eV": 0.46, "−0.3 to 0 eV": 0.28, "0 to 0.3 eV": 0.39, "0 to 1.5 eV": 0.73}, "shares_at_the_fermi_level_percent": {"La 5d": 71, "La 4f": 12, "Ge 4p": 8, "Se 4p": 5, "the rest": 4}, "states_at_the_fermi_level_per_eV_per_atom_of_its_element": {"La 5d": 0.47, "La 4f": 0.082, "Ge 4s": 0.002, "Ge 4p": 0.16, "Se 4p": 0.047}}, "ground_state": {"method": "r²SCAN+rVV10", "program": "our DFT code", "energy_above_hull_meV_per_atom": 0, "magnetic_order": "none"}, "notes_on_the_results": {"notes": ["Part of La 5d lies far down, among the s bands, which pull its lower mark down to −8.1 eV, and can pull its centre too, which comes out at −2.84 eV, so neither is given as a value.", "Within 1.5 eV of the Fermi level the density of states, per eV and atom and averaged over about 0.1 eV, is highest (1.45) at the upper end of that range. Within 1.5 eV of the Fermi level it is lowest (0.14) at −0.65 eV."]}, "run_times": {"this_property": ["Our DFT code, r²SCAN+rVV10 single point with density of states (6 atoms, 9×9×9 k-mesh, 16×16×16 k-mesh for the density of states): 37 s on 16 vCPUs (AMD EPYC)."]}}